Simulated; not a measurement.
{"fragment": "CH3CN", "formula": "C2H3N", "face": "Mo(110)", "about": "Part of a network of reactions for the thermal atomic layer deposition of Mo on itself. The slab was cut from the crystal at rev-vdW-DF2's lattice (a = 3.149 Å), and is 6.7 Å thick, with its lowest 50% of atoms held. In rev-vdW-DF2's tests of this slab with Cl, CO and an adatom, a finer k-mesh than the energies' moved an energy of adsorption by up to 0.03 eV (1.5%), a wider cell (where the site was the same) by 0.02 eV (0.8%), and more held layers by 0.02 eV (0.9%), where the percentages are of those energies' mean size. ", "method": "Plane-wave PAW DFT. rev-vdW-DF2 made the structures and vibrations, from starts that learned potentials proposed, and r²SCAN+rVV10, optB88-vdW and RPBE are single points on those structures. optB88-vdW is close kin to rev-vdW-DF2, so their agreement shows little, and RPBE has no dispersion, so it binds large fragments too weakly. A star marks what is adsorbed. Each fragment is alone in its cell on a clean face, where a film that grows is crowded and rough. Energies are electronic, with no zero-point energy unless they say so. The slab is Mo64, with its lowest 32 atoms held, in a cell of 1.12 nm² by 22.5 Å, with a dipole correction. Its k-mesh is 2×2 shifted for structures and 3×3 for energies, which are extrapolated from a Gaussian smearing of 0.2 eV. Each energy had a search for lower electronic states. rev-vdW-DF2's also tested for a magnet, and the other methods have spin only where it found one. Free molecules and solids were relaxed in rev-vdW-DF2 too, in cells and meshes of their own, and each method has one cutoff for them and the slab. Atoms count as bonded within 1.22 times the sum of their covalent radii plus 0.1 Å, and hollows of different stacking aren't told apart. Wavenumbers are with the slab held still, so by the reduced mass the stretch of a bond to one of its atoms is too low, by up to about half where that atom is much the lighter.", "search": "The learned potential PET-MAD relaxed 48 starts, which were made by docking it at random sites. It then tried 32 changes to the lowest. Another learned potential relaxed 96 more starts. DFT relaxed 2 of the proposed structures.", "known_errors": ["Against 9 binding energies of H, O and small molecules on Ru, Rh and Ir, derived from measurements, the mean absolute error was 0.33 eV (29% of the mean size) in rev-vdW-DF2, 0.49 (43%) in r²SCAN+rVV10, 0.33 (29%) in optB88-vdW and 0.29 (25%) in RPBE. In rev-vdW-DF2, all of them were too strong. RPBE's error is mostly that of NH₃ and two alkanes, which it binds too weakly or not at all. In rev-vdW-DF2, 7 differences between them of over 0.2 eV (0.61 on average) were 25% off, and 100% had the right sign. So rev-vdW-DF2 missed our pass mark (0.2 eV and 25%, with differences under 50% off and 85% right in sign). Trends between faces are barely tested. No measured case had a halogen, a precursor or a large ligand, or was on Mo or a compound.", "A random 75 early fragments were searched again, about three times as hard and from another seed. In rev-vdW-DF2 that found a state over 0.1 eV lower (3% of a mean formation energy) in 6 of them, by at most 0.8 eV. The larger ones among them had had about 50 to 65 starts on PET-MAD, where later ones have 112."], "adsorption_energy_eV": {"reaction": "CH3CN(g) → CH3CN*", "rev-vdW-DF2": -3.22, "r²SCAN+rVV10": -3.49, "optB88-vdW": -3.1, "RPBE": -2.25, "range": "1.24 eV, 41% of their mean size (0.39 eV without RPBE)", "signs": "agree"}, "formation_energy_eV": {"reaction": "2 CH4(g) + NH3(g) → CH3CN* + 4 H2(g)", "rev-vdW-DF2": 0.19, "r²SCAN+rVV10": 0.34, "optB88-vdW": 0.19, "RPBE": 1.24, "range": "1.05 eV, 214% of their mean size (0.15 eV without RPBE)", "signs": "agree"}, "desorption": {"about": "Whole, by detailed balance with an ideal gas, assuming that every collision sticks with no barrier, on 15 sites a nm². It may react sooner. The adsorbate's atoms vibrate harmonically on a rigid slab, with imaginary modes and those under 50 cm⁻¹ raised to that, which understates the entropy of what is loosely bound.", "°C": [200, 300, 400], "rev-vdW-DF2_zero_point_change_on_adsorbing_eV": 0.02, "free_energy_of_adsorption_at_10_Pa_eV": {"rev-vdW-DF2": [-1.94, -1.68, -1.42], "r²SCAN+rVV10": [-2.21, -1.95, -1.69], "optB88-vdW": [-1.83, -1.56, -1.3], "RPBE": [-0.97, -0.7, -0.44]}, "log10_rate_constant_per_s": {"rev-vdW-DF2": [-16.6, -10.7, -6.6], "r²SCAN+rVV10": [-19.5, -13.1, -8.6], "optB88-vdW": [-15.4, -9.7, -5.7], "RPBE": [-6.2, -2.1, 0.7], "range": [13.3, 11.0, 9.3], "range_without_RPBE": [4.1, 3.4, 2.9]}}, "in_rev-vdW-DF2": {"bonded": "C to 3 Mo; N to 3 Mo", "bonds_to_the_slab_Å": {"C5–Mo(s)": [2.21, 2.32, 2.32], "N6–Mo(s)": [2.03, 2.16, 2.16]}, "own_bonds_Å": {"C1–H2": 1.1, "C1–H3": 1.1, "C1–H4": 1.1, "C1–C5": 1.51, "C5–N6": 1.37}, "bader_charge_e": -1.26, "bader_charges_e": {"C1": 0.03, "H2": 0.03, "H3": 0.03, "H4": 0.01, "C5": -0.08, "N6": -1.28}, "work_function_eV": {"clean": 4.84, "with_it": 4.54}, "d_band_centre_of_the_bonded_atoms_when_clean_eV": -0.21, "largest_move_of_a_slab_atom_Å": 0.13, "wavenumbers_cm-1": "118 154 168 289 341 353 404 562 917 961 1042 1209 1336 1410 1413 2917 2985 3005", "poses_and_their_eV_above_it_on_the_structures_mesh": [["C to 3 Mo; N to 3 Mo", 0.0], ["C to 3 Mo; N to 3 Mo", 0.44]], "structure_Å": "C1 0.00 0.00 3.03; H2 0.83 0.51 3.54; H3 -0.20 -0.96 3.54; H4 -0.90 0.63 3.10; C5 0.37 -0.26 1.58; N6 1.46 -1.03 1.29; Mo(s) -0.04 -1.94 0.03; Mo(s) -0.95 0.67 0.07; Mo(s) 1.82 0.69 0.03; Mo(s) 2.79 -1.97 0.09"}, "run_times": ["a search for a fragment's poses with the learned potential PET-MAD (70 atoms): 118 s on 16 vCPUs (AMD EPYC).", "relaxations with a learned potential, and not DFT (70 atoms): 12 s on one shared H100.", "rev-vdW-DF2 relaxation of a slab, 3 runs (64 to 70 atoms): 29 to 64 s each on 16 vCPUs (AMD EPYC).", "rev-vdW-DF2 single point on a slab, with a search for lower electronic states, 3 runs (64 to 70 atoms): 19 to 242 s each on 16 vCPUs (AMD EPYC).", "r²SCAN+rVV10 single point on a slab, with a search for lower electronic states, 2 runs (64 to 70 atoms): 123 to 166 s each on 16 vCPUs (AMD EPYC).", "optB88-vdW single point on a slab, with a search for lower electronic states, 2 runs (64 to 70 atoms): 37 to 44 s each on 16 vCPUs (AMD EPYC).", "RPBE single point on a slab, with a search for lower electronic states, 2 runs (64 to 70 atoms): 32 to 36 s each on 16 vCPUs (AMD EPYC).", "rev-vdW-DF2 force constants of an adsorbate by finite differences in the DFT code (70 atoms): 414 s on 16 vCPUs (AMD EPYC)."]}